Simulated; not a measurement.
{"formula": "RbPb2PuO6", "space_group": "R3", "property": "orbital make-up of the electronic states", "method": {"name": "r²SCAN+U (U = 1 eV on Pu), with Löwdin's projections of the states", "program": "dft", "known_error": "We haven't tested it with a U on an f shell, and without a U another choice of orbitals often changes a share by 10 to 60% of itself, and typically moves a centre by 0.1 eV, or by 0.3 for an early metal's d and 0.7 for a metal's p."}, "notes": ["The DFT code projects the states on free atoms' orbitals, made orthogonal by Löwdin's method, and our own script averages over energy, so counts and shares are approximate.", "A shell's centre is the mean energy of the middle 80% of its filled states, over all its element's atoms, and its marks are the means around their 10% and 90% points. Its count includes its share of the bonds, so a formally empty shell has one too.", "What a shell has below the lowest energy that is counted, as in the 2s bands of N, O and F, is left out, so its count can be short.", "Energies are from the valence-band top, and states are counted down to −12 eV, or −17 for Rb 4p and Pb 6s. A shell may have gaps between its marks, so its centre is a mean and needn't be a level. Weight in a distant band can pull a mark far out, and the centre too.", "The U lowers the filled states of the shell that it acts on and raises the empty ones, so these figures depend on its size.", "In reality the 5f states of Pu are much changed by spin–orbit coupling and by correlation, which are left out, so their figures are only a rough guide.", "The shares of the highest filled and the lowest empty state are means over any states that are degenerate with them. Those within 0.3 eV can differ, since a flatter band nearby can outweigh that state.", "The rest of the states lies in shells that aren't named, such as most elements' outer s, or in no orbital, as between the atoms. Most metals' empty p shells aren't projected on, so their neighbours' counts and shares take in part of that weight.", "The d shell of Pu is wide enough to take in part of the neighbours' states, so its weight in the filled states can be too high.", "These states are calculated without spin–orbit coupling, which would split Pb 6p and Rb 4p.", "The remaining notes are on the crystal's structure and ground state.", "With spin–orbit coupling a gap in r²SCAN+U is usually too narrow, so it needn't be nearer the real one than the gap without.", "r²SCAN+U can choose the wrong magnetic order, or give one to a crystal that really has none."], "caution": "The crystal's structure or ground state is in some doubt; see the notes after the results.", "values": {"filled_shells": {"Rb 4p": {"electrons_per_atom": 5.9, "centre_eV": -9.6, "lower_mark_eV": -9.7, "upper_mark_eV": -9.4}, "Pb 6s": {"electrons_per_atom": 1.8, "centre_eV": -5.57, "lower_mark_eV": -7.4, "upper_mark_eV": -0.5}, "Pb 6p": {"electrons_per_atom": 0.9, "centre_eV": -3.05, "lower_mark_eV": -4.3, "upper_mark_eV": -1.2}, "Pu 6d": {"electrons_per_atom": 1.7, "centre_eV": -3.76, "lower_mark_eV": -6.7, "upper_mark_eV": -2.1}, "Pu 5f": {"electrons_per_atom": 4.7, "centre_eV": -2.1, "lower_mark_eV": -3.3, "upper_mark_eV": -1.0}, "O 2p": {"electrons_per_atom": 4.7, "centre_eV": -2.32, "lower_mark_eV": -4.2, "upper_mark_eV": -0.9}}, "shares_within_0.3_eV_of_the_valence_band_top_percent": {"O 2p": 63, "Pb 6s": 19, "Pu 5f": 10, "Pu 6d": 2, "Pb 6p": 1, "the rest": 5}, "shares_within_0.3_eV_of_the_conduction_band_bottom_percent": {"Pu 5f": 76, "O 2p": 17, "Pb 6p": 3, "the rest": 3}, "shares_of_the_highest_filled_state_percent": {"O 2p": 58, "Pb 6s": 20, "Pu 5f": 17, "Pu 6d": 1, "the rest": 4}, "shares_of_the_lowest_empty_state_percent": {"Pu 5f": 78, "O 2p": 15, "Pb 6p": 5, "the rest": 2}}, "structure": {"cell": {"a": 6.202, "c": 16.55}, "sites": [["Rb", "3a", 0, 0, 0], ["Pb", "3a", 0, 0, 0.2132], ["Pb", "3a", 0, 0, 0.7386], ["Pu", "3a", 0, 0, 0.5287], ["O", "9b", 0.0074, 0.2803, 0.4636], ["O", "9b", 0.098, 0.7037, 0.2701]], "relaxed_in": "r²SCAN+U (U = 1 eV on Pu)", "starting_structure": "a calculated one from the Alexandria database"}, "ground_state": {"method": "r²SCAN+U", "program": "dft", "energy_above_hull_meV_per_atom": 170, "magnetic_order": "antiferromagnetic"}, "notes_on_the_results": {"notes": ["The highest energy at which Rb 4p holds most of the states is −9.52 eV, and the next band begins 2.00 eV above that.", "The remaining notes are on the crystal's structure and ground state.", "The ground state's moments on plutonium are the spins alone, without the orbital moments that spin–orbit coupling brings. The real moments on plutonium, and their order, may be quite different, or they may vanish.", "The electrons with a U may settle in several states, and this is the lowest that a search found in this cell."]}, "run_times": {"this_property": ["r²SCAN+U single point with density of states (20 atoms, 75 k-points, 600-point k-mesh for the density of states, spin-polarised): 11 min on 16 vCPUs (Intel Xeon)."]}}